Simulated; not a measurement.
{"formula": "YZrRuIr", "space_group": "F-43m", "property": "relaxed structure and formation energy", "method": {"name": "r²SCAN", "program": "dft", "known_error": "On alloys and other crystals with few anions or none in our tests, it missed measured formation enthalpies by 0.05 eV per atom and volumes by 1.5% on average. Its competing phases and elements may have used any of our builds. Put on one zero, their energies agreed within 0.13 meV per atom in nine of ten, but about one magnetic run in fifty ended in another state."}, "notes": ["A learned potential took the relaxation's first steps, and DFT finished it. No distortion of lower symmetry was looked for, except any that an order of spins or orbitals brings, so the crystal may be unstable against one.", "The values with spin–orbit coupling rest on a further run, with no atom moved. All the others leave it out.", "The hull is built from a list of measured and predicted phases of these elements, in the same method. Most of those were relaxed by a learned potential and then loosely by DFT, which in a few left the potential's cell as it was.", "In our tests the cohesive energies of 22 transition metals missed by 0.4 eV per atom on average, and a compound carries its elements' errors in proportion.", "The states at the Fermi level are averaged over about 0.1 eV.", "Our list of phases has no other structure of this formula, so none was compared."], "structure": {"cell": {"a": 6.669}, "sites": [["Y", "4a", 0, 0, 0], ["Zr", "4b", 0.5, 0.5, 0.5], ["Ru", "4c", 0.25, 0.25, 0.25], ["Ir", "4d", 0.75, 0.75, 0.75]], "relaxed_in": "r²SCAN", "before_relaxation": {"source": "a calculated one from the Alexandria database", "space_group": "F-43m", "cell": {"a": 6.706}, "sites": [["Y", "4a", 0, 0, 0], ["Zr", "4b", 0.5, 0.5, 0.5], ["Ru", "4c", 0.25, 0.25, 0.25], ["Ir", "4d", 0.75, 0.75, 0.75]]}}, "values": {"formation_energy_eV_per_atom": -0.714, "energy_above_hull_meV_per_atom": 77, "cohesive_energy_eV_per_atom": 6.52, "band_gap_eV": 0.0, "states_at_fermi_level_per_eV_per_atom": 0.32, "unenhanced_sommerfeld_coefficient_mJ_per_K2_per_mol_of_atoms": 0.75, "density_g_per_cm3": 10.6, "volume_Å3_per_atom": 18.54, "magnetic_order": "none", "formation_energy_with_spin_orbit_eV_per_atom": -0.708, "band_gap_with_spin_orbit_eV": 0.0, "states_at_fermi_level_with_spin_orbit_per_eV_per_atom": 0.31, "dimensions_of_bonding": 3, "is_polar": false, "nearest_neighbours_Å": {"Y–Ru": 2.89, "Zr–Ir": 2.89, "Zr–Ru": 2.89}, "neighbours": {"Y": "4 Ru at 2.89 Å, 4 Ir at 2.89 Å and 6 Zr at 3.33 Å", "Zr": "4 Ru at 2.89 Å, 4 Ir at 2.89 Å and 6 Y at 3.33 Å", "Ru": "4 Y at 2.89 Å, 4 Zr at 2.89 Å and 6 Ir at 3.33 Å", "Ir": "4 Zr at 2.89 Å, 4 Y at 2.89 Å and 6 Ru at 3.33 Å"}, "lowest_mixture_of_other_formulas": [{"formula": "ZrRu", "space_group": "Pm-3m", "share_of_atoms": 0.5, "formation_energy_eV_per_atom": -0.72, "structure_is_from": "the Materials Project"}, {"formula": "Y4Ir3", "space_group": "R-3m", "share_of_atoms": 0.35, "formation_energy_eV_per_atom": -0.859, "structure_is_from": "Alexandria"}, {"formula": "YIr2", "space_group": "Fd-3m", "share_of_atoms": 0.15, "formation_energy_eV_per_atom": -0.872, "structure_is_from": "the Materials Project"}], "energy_above_that_mixture_meV_per_atom": 77}, "notes_on_the_results": {"notes": ["The formation energy is relative to hcp Y (ferromagnetic in r²SCAN, unlike the real metal; the moments lower that metal by about 40 meV per Y atom), ω-Zr (lower in r²SCAN than its usual form), hcp Ru and fcc Ir.", "No lower state came from starting with parallel or opposed spins."]}, "run_times": {"relaxation_and_ground_state": ["The learned potential PET-MAD, first guess at the structure, which DFT may not use (4 atoms): 14 s on 4 vCPUs (Intel Xeon).", "r²SCAN single point, 8 runs: from 5 s (4 atoms, 432 k-points, light settings) to 26 s (8 atoms, 216 k-points, spin-polarised, light settings) on 4 vCPUs (Intel Xeon), summing to 96 s.", "r²SCAN relaxation, 2 runs (4 atoms, 4 steps): 8 s (8×8×8 k-mesh) and 21 s (14×14×14 k-mesh) on 4 vCPUs (Intel Xeon).", "r²SCAN single point with band energies (4 atoms, 9×9×9 k-mesh, bands at 108 k-points): 12 s on 4 vCPUs (Intel Xeon).", "r²SCAN single point with density of states (4 atoms, 12×12×12 k-mesh): 13 s on 4 vCPUs (Intel Xeon).", "r²SCAN+SOC single point with density of states (4 atoms, 12×12×12 k-mesh): 17 s on 16 vCPUs (Intel Xeon).", "Together these used 15 vCPU-minutes."]}}